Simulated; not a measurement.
{"material": "ScAg₄ on β-Ga₂O₃(001)", "family": "contacts to zinc oxide and gallium oxide", "design": {"semiconductor": "beta-Ga2O3", "face": "(001)", "contact": "ScAg4"}, "name": "ScAg₄ on β-Ga₂O₃(001)", "semiconductor": "beta-Ga2O3", "semiconductor_face": "(001)", "contact": "ScAg4", "contact_structure": "relaxed from COD 2105374", "contact_space_group": "I4/m", "spin": "none, so any magnetic order is left out", "terminating_element": null, "segregated_element": null, "method": "Periodic cells of alternating semiconductor and contact, each with two interfaces and its own orientation of the contact, which takes the strain. The learned potential PET-MAD chose each cell's endings and arrangement. The DFT code then relaxed all but the semiconductor's middle in r²SCAN (PAW, 480 eV). A barrier joins r²SCAN's Fermi level to the bulk's HSE06 band edges through the electrostatic potential in that middle. It and the interface energy are means of the cell's two interfaces. The interface energy is against the bulk semiconductor and the strained contact, whose strain energy is the learned potential's, at the chemical potentials given, which are in the middle of any range that is left free, and against the pure element for any added atoms. That with no reservoir has each cell at the potentials that favour it least, of those that the two crystals allow. A relaxation has settled once its forces are under 0.12 eV/Å and the next step promises under 0.03 eV, or once they are under 0.35 eV/Å and two steps have gained under 0.03 eV.", "check_against_measurements": {"summary": "This method failed its comparison with measurements on such contacts. Against published electron barriers of 28 contacts on ZnO and β-Ga₂O₃, it was 0.57 eV off (root mean square), and 0.28 eV too low on average. The difference between two contacts was 0.75 eV off, which is worse than the 0.25 eV of predicting none, as it makes barriers vary with the metal far more than measured ones do. Compounds and interface energies are unchecked. That comparison came before the search was made to favour stoichiometric faces, and a rerun of most of its cases was still worse than predicting none. The calculated gaps of ZnO and β-Ga₂O₃ are only 2.50 and 4.19 eV, against a measured 3.35 (as quoted in Allen's thesis, University of Canterbury, 2008) and 4.88 (as quoted by Mock et al., Physical Review B 96, 245205, 2017), so hole barriers are probably too low. So these values are this method's, and aren't known to be a real contact's.", "properties": {}}, "notes": ["every interface is clean and at 0 K; the search lets the outer 3 to 4 Å of each crystal mix, which for a reactive metal can take up most or all of the contact, as that may be only 11 Å thick", "the search is short and can miss the lowest arrangement, and the barriers have no image lowering or band bending", "the k-mesh is shifted to leave out the zone's centre, so states at a band's very edge aren't sampled; a negative barrier means that the Fermi level lies in the band, and its size is rough", "in choosing the cells, any more or less O than a stoichiometric face has was priced at whichever end of the semiconductor's range of chemical potentials favours it least"], "caution": "Some of these results are doubtful; see the notes after them.", "electron_barrier_eV": -0.14, "hole_barrier_eV": 4.33, "hse06_band_gap_eV": 4.19, "interface_energy_J_per_m2": -2.4, "interface_energy_with_no_reservoir_J_per_m2": -0.73, "values_are": "means over the cells", "cells_without_a_result": 0, "barrier_standard_error_eV": 0.27, "barrier_standard_error_is": "from the 0.27 eV by which such a contact's cells usually scatter", "chemical_potentials_against_the_elements_eV": {"Ga": -2.61, "O": -1.74, "Sc": -0.49, "Ag": -0.12}, "cells": [{"contact_face": "(110)", "contact_strains_percent": [0.4, -2.4], "area_angstrom2": 55.9, "formula": "Ag39Ga49O79Sc14", "electron_barrier_eV": -0.14, "hole_barrier_eV": 4.33, "interface_energy_J_per_m2": -2.4, "k_mesh": [4, 4, 1], "largest_force_eV_per_angstrom": 0.069, "relaxation_settled": true, "thickest_mixed_layer_angstrom": 1.7, "contact_atoms": 53, "contact_atoms_over_3.6_angstrom_from_the_semiconductors": 33, "structure_from_the_learned_potential": {"lattice_angstrom": [[4.557, 6.128, 0.0], [-4.557, 6.128, 0.0], [-0.965, -0.439, 42.073]], "species": ["Ag", "Ag", "Ag", "Ag", "Ag", "Ag", "Ag", "Ag", "Ag", "Ga", "Sc", "Sc", "Sc", "Sc", "O", "O", "O", "O", "O", "O", "O", "Ga", "Ga", "Ga", "O", "O", "Ga", "Ga", "Ga", "O", "O", "O", "O", "O", "O", "Ga", "Ga", "Ga", "O", "O", "O", "Ga", "Ga", "Ga", "O", "O", "O", "O", "O", "O", "Ga", "Ga", "Ga", "O", "O", "O", "Ga", "Ga", "Ga", "O", "O", "O", "O", "O", "O", "Ga", "Ga", "Ga", "O", "O", "O", "Ga", "Ga", "Ga", "O", "O", "O", "O", "O", "O", "Ga", "Ga", "Ga", "O", "O", "O", "Ga", "Ga", "Ga", "O", "O", "O", "O", "O", "O", "Ga", "Ga", "Ga", "O", "O", "O", "Ga", "Ga", "Ga", "O", "O", "O", "O", "O", "O", "Ga", "Ga", "Ga", "O", "O", "O", "Ga", "Ga", "Ga", "O", "O", "O", "O", "O", "O", "Ga", "Ga", "Ga", "O", "O", "Ga", "Ga", "O", "Ga", "O", "O", "O", "O", "O", "O", "Sc", "Sc", "Sc", "Sc", "O", "Ag", "Ag", "Ag", "Ag", "Ag", "Ag", "Ag", "Ag", "Ag", "Ag", "Ag", "Ag", "Ag", "Ag", "Ag", "Sc", "Sc", "Sc", "Ag", "Ag", "Ag", "Ag", "Ag", "Ag", "Ag", "Ag", "Ag", "Ag", "Ag", "Ag", "Sc", "Sc", "Sc", "Ag", "Ag", "Ag"], "cartesian_positions_angstrom": [[0.665, 7.454, -16.436], [-3.803, 5.428, -16.286], [0.612, 3.29, -16.226], [2.357, 5.225, -15.339], [-2.017, 3.451, -15.338], [-2.296, 7.654, -14.787], [-0.19, 9.476, -14.633], [-0.414, 5.719, -14.48], [-0.328, 0.881, -14.308], [1.69, 7.501, -13.919], [-0.023, 3.38, -13.067], [-2.939, 5.091, -12.49], [2.856, 5.221, -12.362], [-0.444, 7.69, -12.16], [1.516, 3.829, -11.893], [-0.066, 10.066, -11.866], [-1.535, 3.836, -11.855], [-3.007, 6.147, -10.801], [-0.022, 6.334, -10.783], [3.025, 6.183, -10.683], [-1.469, 8.431, -10.139], [1.523, 3.305, -10.112], [-1.525, 3.275, -10.099], [0.015, 9.565, -10.034], [0.013, 2.283, -10.011], [1.47, 8.454, -9.987], [0.016, 0.421, -9.572], [1.491, 6.546, -9.535], [-1.519, 6.485, -9.532], [1.503, 4.655, -8.869], [-1.511, 4.636, -8.852], [0.01, 10.857, -8.79], [-3.011, 6.754, -8.189], [3.018, 6.751, -8.15], [-0.01, 6.725, -8.152], [-0.0, 4.828, -7.413], [3.033, 4.879, -7.39], [-3.033, 4.857, -7.378], [-1.511, 9.06, -7.26], [-0.001, 2.91, -7.208], [1.512, 9.058, -7.2], [-3.027, 8.079, -6.822], [-0.004, 8.068, -6.815], [3.031, 8.07, -6.807], [-1.513, 5.203, -6.284], [0.001, 11.353, -6.272], [1.512, 5.191, -6.285], [3.035, 7.612, -5.056], [-0.004, 7.615, -5.063], [-3.033, 7.62, -5.07], [-1.519, 4.751, -4.484], [0.0, 10.878, -4.484], [1.519, 4.751, -4.484], [-1.519, 9.885, -4.196], [0.0, 3.757, -4.196], [1.519, 9.885, -4.196], [-1.519, 7.976, -3.866], [0.0, 1.848, -3.866], [1.519, 7.976, -3.866], [-1.519, 6.085, -3.178], [0.0, 12.213, -3.178], [1.519, 6.085, -3.178], [3.038, 8.141, -2.462], [0.0, 8.141, -2.462], [-3.038, 8.141, -2.462], [3.038, 6.251, -1.775], [0.0, 6.251, -1.775], [-3.038, 6.251, -1.775], [3.038, 4.341, -1.445], [0.0, 4.341, -1.445], [-3.038, 4.341, -1.445], [-1.519, 3.348, -1.156], [0.0, 9.476, -1.156], [1.519, 3.348, -1.156], [-1.519, 6.604, -0.616], [0.0, 0.476, -0.616], [1.519, 6.604, -0.616], [-1.519, 2.88, 0.616], [0.0, 9.008, 0.616], [1.519, 2.88, 0.616], [-1.519, 6.136, 1.156], [0.0, 0.008, 1.156], [1.519, 6.136, 1.156], [3.038, 5.143, 1.445], [0.0, 5.143, 1.445], [-3.038, 5.143, 1.445], [-1.519, 9.361, 1.775], [0.0, 3.233, 1.775], [1.519, 9.361, 1.775], [-1.519, 7.471, 2.462], [0.0, 1.343, 2.462], [1.519, 7.471, 2.462], [-1.519, 3.399, 3.178], [0.0, 9.527, 3.178], [1.519, 3.399, 3.178], [3.038, 7.636, 3.866], [0.0, 7.636, 3.866], [-3.038, 7.636, 3.866], [3.038, 5.727, 4.196], [0.0, 5.727, 4.196], [-3.038, 5.727, 4.196], [-1.519, 4.734, 4.484], [0.0, 10.861, 4.484], [1.519, 4.734, 4.484], [-1.52, 7.993, 5.066], [-0.004, 1.878, 5.057], [1.524, 7.991, 5.07], [-1.506, 4.288, 6.29], [0.003, 10.373, 6.263], [1.508, 4.296, 6.289], [-0.004, 1.407, 6.802], [1.53, 7.531, 6.822], [-1.525, 7.548, 6.826], [-3.046, 6.541, 7.168], [3.045, 6.528, 7.217], [0.001, 6.59, 7.259], [-3.036, 4.62, 7.366], [3.038, 4.59, 7.377], [0.002, 4.664, 7.422], [-0.002, 2.746, 8.145], [-1.522, 8.883, 8.16], [1.54, 8.866, 8.175], [0.035, 10.887, 8.787], [-1.464, 4.85, 8.882], [1.428, 4.809, 8.895], [-1.495, 2.99, 9.482], [-0.007, 9.093, 9.589], [1.454, 2.925, 9.595], [-2.981, 7.148, 9.868], [3.083, 7.138, 9.928], [-4.469, 6.123, 9.953], [1.525, 6.151, 10.115], [0.018, 7.246, 10.189], [-1.49, 6.149, 10.191], [-1.607, 9.552, 10.675], [1.642, 9.459, 10.775], [-0.086, 2.939, 10.858], [-0.039, 11.816, 11.808], [1.756, 6.141, 11.986], [-1.466, 5.813, 12.014], [-1.03, 1.519, 12.046], [3.025, 4.263, 12.464], [-2.973, 4.413, 12.484], [0.03, 7.084, 12.797], [-0.058, 9.104, 12.894], [0.186, 3.767, 13.88], [2.313, 8.538, 14.604], [0.382, 0.906, 14.639], [2.146, 5.8, 14.812], [-2.069, 8.987, 15.262], [-1.916, 5.149, 15.31], [-0.014, 7.091, 16.077], [-0.106, 10.872, 16.109], [-0.156, 2.986, 16.487], [1.681, 4.932, 17.346], [-2.888, 6.987, 17.21], [1.678, 9.05, 17.289], [-1.09, 5.01, 18.194], [3.461, 6.974, 18.105], [-1.087, 8.996, 18.113], [0.72, 2.886, 19.193], [0.692, 11.086, 19.097], [0.727, 7.008, 19.128], [2.527, 4.959, 20.112], [-2.031, 6.987, 20.089], [-2.038, 2.917, 20.108], [-0.222, 4.952, 21.033], [-0.228, 0.857, 21.04], [-0.234, 9.048, 21.002], [1.591, 2.902, 21.991], [-2.972, 4.964, 21.969], [1.576, 6.996, 21.984], [-1.158, 2.882, 22.915], [3.397, 4.971, 22.92], [-1.164, 7.005, 22.896], [-3.892, 7.002, 23.934], [0.655, 9.063, 23.833], [0.631, 4.927, 23.858], [-2.13, 9.058, 24.81], [-2.085, 4.949, 24.796], [2.463, 6.965, 24.84]]}, "structure_relaxed_in_r2scan": {"lattice_angstrom": [[4.557, 6.128, 0.0], [-4.557, 6.128, 0.0], [-0.908, -0.478, 42.009]], "species": ["Ag", "Ag", "Ag", "Ag", "Ag", "Ag", "Ag", "Ag", "Ag", "Ga", "Sc", "Sc", "Sc", "Sc", "O", "O", "O", "O", "O", "O", "O", "Ga", "Ga", "Ga", "O", "O", "Ga", "Ga", "Ga", "O", "O", "O", "O", "O", "O", "Ga", "Ga", "Ga", "O", "O", "O", "Ga", "Ga", "Ga", "O", "O", "O", "O", "O", "O", "Ga", "Ga", "Ga", "O", "O", "O", "Ga", "Ga", "Ga", "O", "O", "O", "O", "O", "O", "Ga", "Ga", "Ga", "O", "O", "O", "Ga", "Ga", "Ga", "O", "O", "O", "O", "O", "O", "Ga", "Ga", "Ga", "O", "O", "O", "Ga", "Ga", "Ga", "O", "O", "O", "O", "O", "O", "Ga", "Ga", "Ga", "O", "O", "O", "Ga", "Ga", "Ga", "O", "O", "O", "O", "O", "O", "Ga", "Ga", "Ga", "O", "O", "O", "Ga", "Ga", "Ga", "O", "O", "O", "O", "O", "O", "Ga", "Ga", "Ga", "O", "O", "Ga", "Ga", "O", "Ga", "O", "O", "O", "O", "O", "O", "Sc", "Sc", "Sc", "Sc", "O", "Ag", "Ag", "Ag", "Ag", "Ag", "Ag", "Ag", "Ag", "Ag", "Ag", "Ag", "Ag", "Ag", "Ag", "Ag", "Sc", "Sc", "Sc", "Ag", "Ag", "Ag", "Ag", "Ag", "Ag", "Ag", "Ag", "Ag", "Ag", "Ag", "Ag", "Sc", "Sc", "Sc", "Ag", "Ag", "Ag"], "cartesian_positions_angstrom": [[0.602, 7.5, -16.38], [-3.823, 5.474, -16.328], [0.593, 3.291, -16.23], [2.307, 5.255, -15.346], [-2.033, 3.519, -15.319], [-2.259, 7.66, -14.845], [-0.192, 9.591, -14.615], [-0.416, 5.702, -14.409], [-0.296, 0.846, -14.283], [1.717, 7.54, -13.962], [-0.033, 3.338, -13.058], [-2.92, 5.094, -12.558], [2.864, 5.234, -12.383], [-0.432, 7.713, -12.219], [1.509, 3.852, -11.882], [-0.069, 10.04, -11.827], [-1.523, 3.844, -11.832], [-3.008, 6.113, -10.768], [-0.01, 6.376, -10.762], [3.024, 6.168, -10.657], [-1.483, 8.431, -10.095], [1.524, 3.315, -10.125], [-1.515, 3.283, -10.1], [0.017, 9.542, -10.031], [0.02, 2.287, -9.955], [1.493, 8.466, -9.901], [0.031, 0.407, -9.61], [1.495, 6.552, -9.547], [-1.52, 6.486, -9.561], [1.502, 4.654, -8.844], [-1.498, 4.641, -8.825], [0.008, 10.84, -8.77], [-3.008, 6.743, -8.16], [3.016, 6.743, -8.119], [-0.006, 6.724, -8.124], [0.0, 4.839, -7.423], [3.034, 4.886, -7.403], [-3.032, 4.866, -7.391], [-1.512, 9.067, -7.19], [-0.0, 2.922, -7.137], [1.514, 9.073, -7.119], [-3.029, 8.072, -6.827], [-0.001, 8.066, -6.816], [3.032, 8.067, -6.809], [-1.513, 5.207, -6.263], [0.002, 11.355, -6.253], [1.513, 5.192, -6.266], [3.036, 7.624, -5.031], [-0.003, 7.627, -5.038], [-3.033, 7.632, -5.045], [-1.519, 4.751, -4.484], [0.0, 10.878, -4.484], [1.519, 4.751, -4.484], [-1.519, 9.885, -4.196], [0.0, 3.757, -4.196], [1.519, 9.885, -4.196], [-1.519, 7.976, -3.866], [0.0, 1.848, -3.866], [1.519, 7.976, -3.866], [-1.519, 6.085, -3.178], [0.0, 12.213, -3.178], [1.519, 6.085, -3.178], [3.038, 8.141, -2.462], [0.0, 8.141, -2.462], [-3.038, 8.141, -2.462], [3.038, 6.251, -1.775], [0.0, 6.251, -1.775], [-3.038, 6.251, -1.775], [3.038, 4.341, -1.445], [0.0, 4.341, -1.445], [-3.038, 4.341, -1.445], [-1.519, 3.348, -1.156], [0.0, 9.476, -1.156], [1.519, 3.348, -1.156], [-1.519, 6.604, -0.616], [0.0, 0.476, -0.616], [1.519, 6.604, -0.616], [-1.519, 2.88, 0.616], [0.0, 9.008, 0.616], [1.519, 2.88, 0.616], [-1.519, 6.136, 1.156], [0.0, 0.008, 1.156], [1.519, 6.136, 1.156], [3.038, 5.143, 1.445], [0.0, 5.143, 1.445], [-3.038, 5.143, 1.445], [-1.519, 9.361, 1.775], [0.0, 3.233, 1.775], [1.519, 9.361, 1.775], [-1.519, 7.471, 2.462], [0.0, 1.343, 2.462], [1.519, 7.471, 2.462], [-1.519, 3.399, 3.178], [0.0, 9.527, 3.178], [1.519, 3.399, 3.178], [3.038, 7.636, 3.866], [0.0, 7.636, 3.866], [-3.038, 7.636, 3.866], [3.038, 5.727, 4.196], [0.0, 5.727, 4.196], [-3.038, 5.727, 4.196], [-1.519, 4.734, 4.484], [0.0, 10.861, 4.484], [1.519, 4.734, 4.484], [-1.521, 7.982, 5.041], [-0.005, 1.862, 5.036], [1.524, 7.98, 5.042], [-1.509, 4.287, 6.27], [0.0, 10.376, 6.246], [1.504, 4.293, 6.272], [-0.007, 1.413, 6.813], [1.527, 7.539, 6.823], [-1.529, 7.55, 6.83], [-3.049, 6.534, 7.11], [3.04, 6.525, 7.161], [-0.0, 6.573, 7.171], [-3.037, 4.613, 7.384], [3.031, 4.581, 7.393], [-0.004, 4.654, 7.439], [-0.013, 2.751, 8.133], [-1.532, 8.883, 8.134], [1.544, 8.874, 8.142], [0.006, 10.894, 8.764], [-1.487, 4.852, 8.856], [1.429, 4.814, 8.882], [-1.53, 2.991, 9.516], [-0.035, 9.098, 9.618], [1.415, 2.918, 9.629], [-3.009, 7.134, 9.844], [3.066, 7.144, 9.931], [-4.502, 6.114, 9.962], [1.503, 6.166, 10.126], [-0.006, 7.237, 10.077], [-1.506, 6.154, 10.2], [-1.633, 9.529, 10.666], [1.57, 9.5, 10.73], [-0.119, 2.95, 10.847], [-0.064, 11.766, 11.777], [1.731, 6.137, 11.972], [-1.47, 5.777, 11.993], [-1.015, 1.46, 12.125], [2.998, 4.23, 12.474], [-3.0, 4.403, 12.514], [0.021, 7.066, 12.916], [-0.089, 9.09, 12.892], [0.263, 3.768, 13.865], [2.35, 8.535, 14.56], [0.506, 0.908, 14.603], [2.23, 5.828, 14.804], [-2.017, 9.009, 15.28], [-1.873, 5.136, 15.276], [-0.002, 7.068, 16.046], [-0.068, 10.928, 16.143], [-0.138, 2.976, 16.457], [1.675, 4.934, 17.308], [-2.874, 6.992, 17.194], [1.685, 9.038, 17.234], [-1.095, 5.007, 18.132], [3.457, 6.964, 18.032], [-1.079, 9.003, 18.067], [0.698, 2.888, 19.136], [0.684, 11.088, 19.068], [0.714, 7.002, 19.09], [2.519, 4.958, 20.082], [-2.028, 6.985, 20.064], [-2.048, 2.909, 20.079], [-0.236, 4.948, 20.978], [-0.23, 0.858, 20.976], [-0.235, 9.048, 20.949], [1.598, 2.901, 21.936], [-2.962, 4.959, 21.932], [1.587, 6.99, 21.946], [-1.149, 2.876, 22.855], [3.405, 4.967, 22.862], [-1.14, 7.014, 22.844], [-3.859, 7.005, 23.852], [0.679, 9.057, 23.787], [0.63, 4.928, 23.808], [-2.114, 9.063, 24.742], [-2.053, 4.95, 24.762], [2.472, 6.954, 24.849]]}}], "notes_on_the_results": {"notes": ["in cell 1 one or more of the contact's atoms have at least four O neighbours, as in their oxide, which the mixed layer's thickness can miss; the barrier is that of this reacted interface", "in cell 1 the two interfaces together hold much more O than the semiconductor's formula gives, as the search could add and remove atoms; a real contact with less O to draw on could have another barrier", "at electron barriers under 0.31 eV the Fermi level is inside r²SCAN's own conduction band, whose electrons may hold the barrier up", "in its cell the two crystals have mixed, so the interface isn't abrupt: the barrier there is that of the mixed layer found, and not of the contact's own crystal and face, and the interface energy includes the heat of that reaction, as far as this thin cell and short search let it go", "the search could add or remove atoms at the chemical potentials given, as if from a reservoir, and the interface energy includes what that gained; had the two crystals been their only source, with pure elements left over, the same cells would give −0.73 J/m², or less if those elements reacted in turn", "the valence edge is the highest level on the k-mesh, without spin–orbit coupling, so the gap and the hole barrier may be a little over this method's converged values"]}, "run_times": ["structure search with the learned potential PET-MAD (181 atoms): 951 s on 16 vCPUs (AMD EPYC).", "r²SCAN relaxation (181 atoms): 216 s on 16 vCPUs (AMD EPYC).", "r²SCAN single point (181 atoms): 1,444 s on 16 vCPUs (AMD EPYC)."]}